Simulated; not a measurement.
{"formula": "Ti6CoBi2", "space_group": "P-62m", "property": "altermagnetism and spin splitting", "method": {"name": "r²SCAN", "program": "dft", "known_error": "Its classing of a given order agreed with a second analysis for all 137 antiferromagnets in our tests, so it is as sure as the calculated order and structure."}, "notes": ["The values leave out spin–orbit coupling.", "The remaining notes are on the crystal's structure and ground state.", "r²SCAN puts the magnetic metals Cr, Fe and Co too low in energy beside many of their compounds, so one that has been made can seem unstable, most of all where that element is among its competing phases.", "r²SCAN can give a metal moments that are too large, or that the real one lacks, and can choose the wrong order."], "caution": "The crystal's structure or ground state is in some doubt; see the notes after the results.", "structure": {"cell": {"a": 7.389, "c": 3.49}, "sites": [["Ti", "3f", 0.378, 0, 0], ["Ti", "3g", 0.7702, 0, 0.5], ["Co", "1a", 0, 0, 0], ["Bi", "2d", "1/3", "2/3", 0.5]], "relaxed_in": "r²SCAN", "starting_structure": "a calculated one from the Alexandria database"}, "values": {"is_altermagnet": false, "largest_spin_moment_within_a_sphere_μB": 0.76}, "ground_state": {"method": "r²SCAN", "program": "dft", "energy_above_hull_meV_per_atom": 35, "magnetic_order": "antiferromagnetic"}, "notes_on_the_results": {"notes": ["In the calculated order, spins are parallel out to 2.79 Å, and opposed in all of the Co–Co pairs at 3.49 Å and in all of the Ti1–Ti1 pairs at 3.49 Å. An element's sites are numbered as they come in the structure. The real crystal's pattern can be another.", "It isn't an altermagnet, since a translation takes one spin's atoms to the other's, which makes the two spins' bands the same at every k-point. None of the orders that were searched is one.", "The remaining notes are on the crystal's structure and ground state.", "In its magnetic order, a distortion strains the crystal by up to 0.3% and shifts atoms by up to 0.02 Å, which is averaged out in the structure that is given."]}}